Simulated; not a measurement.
{"formula": "Ag7VF12", "space_group": "R-3", "property": "effective masses", "method": {"name": "r²SCAN without spin–orbit coupling or phonons, as the bare bands' conductivity masses, averaged over each edge's carriers at 300 K", "program": "The DFT code and BoltzTraP2 26.3.1"}, "notes": ["A carrier's mass is the harmonic mean over directions.", "The distance to the next band is the least at one k-point, among the states within 0.1 eV of the edge.", "A density-of-states mass is that of one band with both spins which would hold as many carriers.", "The moments are held in their order, which a real crystal may have lost at 300 K. Another order, even of nearly the same energy, can halve or double a heavy mass.", "Coordinates of k are in the reciprocal axes of the conventional cell.", "The remaining notes are on the crystal's structure and ground state.", "r²SCAN can choose the wrong magnetic order, or give one to a crystal that really has none."], "caution": "Some of these results are doubtful; see the notes after them.", "values": {"electron_mass_mₑ": 14, "electron_masses_by_direction_mₑ": {"in the ab plane": 11, "along c": 32}, "electron_density_of_states_mass_mₑ": 11, "effective_density_of_conduction_states_at_300_K_per_cm3": 9.4e+20, "conduction_bottom_at": "zone-boundary point k = (0.5, 0, 0.5)", "distance_to_the_next_conduction_band_of_its_spin_eV": 0.0, "distance_to_the_conduction_bottom_of_the_other_spin_eV": 0.49, "hole_mass_mₑ": 3.2, "hole_masses_by_direction_mₑ": {"in the ab plane": 2.5, "along c": 6.6}, "hole_density_of_states_mass_mₑ": 5.4, "effective_density_of_valence_states_at_300_K_per_cm3": 3.2e+20, "valence_top_at": "zone-boundary point k = (0.5, 0, 0.5)", "distance_to_the_next_valence_band_of_its_spin_eV": 0.05, "distance_to_the_valence_top_of_the_other_spin_eV": 0.07}, "structure": {"cell": {"a": 10.376, "c": 9.678}, "sites": [["Ag", "3a", 0, 0, 0], ["Ag", "18f", 0.0684, 0.4419, 0.8198], ["V", "3b", 0, 0, 0.5], ["F", "18f", -0.0506, 0.8368, 0.6052], ["F", "18f", 0.1261, 0.6774, 0.7755]], "relaxed_in": "r²SCAN", "starting_structure": "a calculated one from the Alexandria database"}, "ground_state": {"method": "r²SCAN", "program": "dft", "energy_above_hull_meV_per_atom": 31, "magnetic_order": "ferrimagnetic", "kind_of_order_is_decided_in_this_method": false}, "notes_on_the_results": {"notes": ["The gap of these bands, 0.21 eV, is well under HSE06's, 0.92, so their edges may be other states than the real ones, or have other shapes.", "The remaining notes are on the crystal's structure and ground state.", "The crystal's relaxation moved far from the starting structure.", "The magnetic order is undecided, since the lowest states are too close to rank with confidence.", "In r²SCAN, a gap as narrow as this crystal's is often half the real one, or less."], "on_the_method": {"known_error": "We have no test on magnets or on bands as narrow as its electrons' and holes', whose masses depend strongly on the functional, and whose real carriers often hop as small polarons."}}, "run_times": {"this_property": ["r²SCAN single point with band energies, 5 runs (20 atoms, 160 k-points, spin-polarised): from 27 s (bands at 32 k-points) to 84 s (bands at 320 k-points) on 16 vCPUs (AMD EPYC), summing to 4.8 min.", "BoltzTraP2, band interpolation and Boltzmann transport (20 atoms, 14 bands, 491 irreducible k-points): 9 s on 4 vCPUs (AMD EPYC).", "Together these used 77 vCPU-minutes."]}}